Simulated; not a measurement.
{"formula": "Ba3TiS5", "space_group": "I4/mcm", "property": "point defect", "of": {"defect": "K on Ba's site", "site": ["Ba", "8h", 0.1612, 0.6612, 0]}, "method": {"name": "DD-RSH-CAM supercell at one k-point, with the atoms held where r²SCAN+rVV10 left them after a search in PBEsol, and corrected for its size", "program": "VASP 6.6.1, with our DFT code for the band gap and the permittivities, and pydefect 0.10.1 for the correction", "known_error": "Four deep acceptors' levels were 0.4 to 1.2 eV deeper than measured."}, "notes": ["Charges from +1 to −1 were calculated, in a supercell of 72 atoms whose images lie 11.9 Å apart. There, at one mean-value k-point, away from Γ, VASP relaxed eleven defect structures with PBEsol, and then, with r²SCAN+rVV10, the best at each charge that the defect held. A relaxation stops, often at its first step in the second functional, once it is predicted to gain under 4 meV more in the first or 8 meV in the second, and that gain is counted. One that runs out of steps may have up to 50 meV left. The size correction (after Kumagai and Oba) uses a static permittivity of 14 to 24 by axis. Of two sites it is on the one that is lowest at a charge of −1, by 0.03 eV in PBEsol. Its other charges were started only there, and on another site its levels may differ.", "VASP then ran DD-RSH-CAM on three of the defect's structures and on the perfect cell, with the atoms held. Those are the states that were stable in r²SCAN or might become so, and the hybrid hasn't tested any other charge. The valence-band top is the perfect cell's highest level, moved by r²SCAN's step from its k-point to the true top, and the gap of 2.7 eV is DD-RSH-CAM's by our DFT code. DD-RSH-CAM's share of exact exchange falls from 100% at short range to 18% at long range, which is the inverse of the crystal's electronic permittivity, and is half way between at 0.4 Å. Where a band edge is made of d levels whose shell isn't full, DD-RSH-CAM's gap can be far too wide: by 1 to 3 eV in the monoxides from MnO to NiO (Liu et al., 2020, J. Phys.: Condens. Matter 32, 015502). In our tests it is 0.7 eV too wide in TiO₂, whose shell is empty, and in LiCoO₂, whose cobalt has no moment, it is 6.5 eV where HSE06 gives 4.2.", "This K has no valence electron left to give once the defect's charge is −1, so at +1 the further holes are on the host's atoms. Only the nearest neighbours are listed, so longer bonds may be left out.", "The remaining notes are on the crystal's structure and ground state.", "The gap in r²SCAN+rVV10 is typically 20 to 30% too narrow, by our tests."], "caution": "Some of these results are doubtful; see the notes after them.", "structure": {"cell": {"a": 8.421, "c": 13.869}, "sites": [["Ba", "4a", 0, 0, 0.25], ["Ba", "8h", 0.1612, 0.6612, 0], ["Ti", "4b", 0, 0.5, 0.25], ["S", "4c", 0, 0, 0], ["S", "16l", 0.1492, 0.6492, 0.3478]], "relaxed_in": "r²SCAN+rVV10", "starting_structure": "a measured one from the Crystallography Open Database"}, "values": {"host_band_gap_eV": 2.72, "stable_charges": [1, -1], "transition_levels": [{"charges": "+1/-1", "above_valence_band_eV": 0.62, "below_conduction_band_eV": 2.1}]}, "ground_state": {"method": "r²SCAN+rVV10", "program": "our DFT code", "energy_above_hull_meV_per_atom": 0, "magnetic_order": "none"}, "notes_on_the_results": {"notes": ["As the Fermi level rises through the gap, the defect's charge goes from +1 to −1. (+1/−1) lies 0.62 eV above the valence-band top and 2.10 eV below the conduction-band bottom. It takes more than one electron at once (negative U), and there the charge 0 lies 0.23 eV higher.", "Counting from the valence-band top, the study from r²SCAN+rVV10's energies, in HSE06's gap of 2.2 eV, has (+1/0) unsettled at 0.09 eV; (0/−1) at 0.34 eV. That puts (0/−1) 1.86 eV below HSE06's conduction-band bottom. That study's energy at a charge of 0 isn't plain r²SCAN's, whose self-interaction tends to spread a carrier. The trapped hole's energy is taken from its orbital, as calculated in the same structure without that carrier.", "At a charge of −1, it has 8 S at 3.10 to 3.44 Å and 1 Ba at 3.74 Å, where Ba had 8 S at 3.09 to 3.36 Å and 1 Ba at 3.84 Å. At a charge of +1, it has 8 S at 3.06 to 3.64 Å and 1 Ba at 3.63 Å, where Ba had 8 S at 3.09 to 3.36 Å, and lies 0.3 Å off the site, and one S atom has moved 1.2 Å off its site, and two S have formed a bond of 2.09 Å.", "With self-interaction taken out, the study in r²SCAN traps a hole 0.34 eV from the valence-band top, at a charge of 0. Methods can differ by half an eV or more on such a carrier, even on one structure."]}, "run_times": {"this_property": ["Our DFT code, r²SCAN DFPT permittivity and Born charges with their ground state (18 atoms, 32 k-points, further k-points of its own for the field's response): 24 s on 16 vCPUs (AMD EPYC).", "Our DFT code, RPA@r²SCAN dielectric matrix at one q-point with its ground state (18 atoms, 1 k-point, 2,051 empty bands, 150 eV screening cutoff): 50 s on 16 vCPUs (AMD EPYC).", "Our DFT code, DD-RSH-CAM single point (18 atoms, 3×3×3 k-mesh): 86 s on 16 vCPUs (AMD EPYC).", "Our DFT code, DD-RSH-CAM's screened stand-in single point with band energies (18 atoms, 3×3×3 k-mesh, bands at 3 k-points): 2.5 min on 16 vCPUs (AMD EPYC).", "Our DFT code, r²SCAN single point, 2 runs (18 atoms): 11 s (3×3×3 k-mesh) and 15 s (75 k-points) on 4 vCPUs (AMD EPYC).", "Our DFT code, r²SCAN single point with band energies (18 atoms, 3×3×3 k-mesh, bands at 38 k-points): 11 s on 16 vCPUs (AMD EPYC).", "Our DFT code, r²SCAN single point with band energies, 2 runs (18 atoms): 17 s (75 k-points, bands at 4 k-points) and 19 s (3×3×3 k-mesh, bands at 17 k-points) on 4 vCPUs (AMD EPYC).", "Our DFT code, HSE06 single point with band energies (18 atoms, 3×3×3 k-mesh, bands at 3 k-points): 1.9 min on 16 vCPUs (AMD EPYC).", "Our DFT code, r²SCAN DFPT Γ-point phonons, permittivity and Born charges with their ground state (18 atoms, 32 k-points, further k-points of its own for the field's response): 56 s on 16 vCPUs (AMD EPYC).", "pydefect, finite-size charge corrections, 21 runs: 3 to 5 s each on 4 vCPUs (AMD EPYC), summing to 74 s.", "Its runs, timed or not, include those on the perfect crystal, and the semilocal search for the defect's structures."]}}